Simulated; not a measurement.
{"formula": "CeSn3", "space_group": "Pm-3m", "property": "the elastic constants, and the bulk, shear and Young's moduli", "method": {"name": "small strains, starting from the crystal as relaxed in vdW-DF3-opt2", "program": "VASP 6.6.1", "run_in": "vdW-DF3-opt2", "as_run": ["VASP strained the relaxed crystal, in vdW-DF3-opt2."], "in_general": "The cell is strained slightly along each independent direction, its atoms are relaxed, and the elastic constants are read from the stresses, in the ground state's own method and magnetic order. The moduli are Hill's means for a dense polycrystal at 0 K. They say how a perfect crystal gives at first, and nothing of when it yields or breaks. Our DFT code, VASP or ABINIT gives the forces and stresses, and our own scripts fit the constants to them. Outside our DFT code they also relax the atoms, and they correct VASP's stress for its cutoff."}, "notes": ["VASP strained the relaxed crystal, in vdW-DF3-opt2."], "values": {"bulk_modulus_in_GPa": 62, "shear_modulus_in_GPa": 35, "Young's_modulus_in_GPa": 88}, "structure": {"cell": {"a": 4.692}, "sites": [["Ce", "1a", 0, 0, 0], ["Sn", "3c", 0, 0.5, 0.5]], "relaxed_in": "vdW-DF3-opt2", "starting_structure": "a measured one from the Crystallography Open Database"}, "notes_on_the_results": {"notes": ["Elastic constants in GPa (atoms relaxed under strains of about 2%): C₁₁ = 93.1, C₁₂ = 46.6, C₄₄ = 45.6.", "A polycrystal, by Hill's mean: bulk modulus 62.1 GPa, shear modulus 34.8 GPa, Young's modulus 87.9 GPa, Poisson's ratio 0.26."]}, "run_times": {"this_calculation": ["The learned potential PET-OMat, finite-difference Hessian to precondition DFT's relaxation, 3 runs (8 atoms): 1 s each on 4 vCPUs (AMD EPYC), summing to 3 s.", "VASP, vdW-DF3-opt2 relaxation in a fixed cell for the elastic constants, 3 runs (8 atoms, 10×10×10 k-mesh, spin-polarised, 1 step): 5.4 to 21 min each on 16 vCPUs (AMD EPYC), summing to 47 min.", "Together these used 13 vCPU-hours."]}}